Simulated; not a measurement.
{"formula": "Ag2Te", "space_group": "Pmmn", "property": "Bader charges", "method": {"name": "r²SCAN, with Bader's analysis of the density", "program": "our DFT code", "known_error": "In our tests on over 100 crystals, our DFT code's and VASP's mean charges of an element differed by 0.01 e in the median, and by about 0.3 e at most, in perchlorates, where our DFT code's match a calculation with all the electrons."}, "notes": ["A Bader charge is not an oxidation state: in a salt it's usually smaller, and in an alloy it also counts how the atoms share the space.", "Our own script averages the atoms' charges, and gives any maximum of the density on a bond between two like atoms of a non-metal or metalloid to those atoms.", "Electrons between the atoms, as in an electride, count as an atom's unless the density has a maximum there.", "The values leave out spin–orbit coupling.", "The remaining notes are on the crystal's structure and ground state.", "The ground state's two gaps alone don't show whether spin–orbit coupling has inverted the bands.", "r²SCAN puts Cu's and Ag's filled d levels too high, so such a compound's gap is typically 0.6 to 1.1 eV too narrow, and can close."], "caution": "The crystal's structure or ground state is in some doubt; see the notes after the results.", "structure": {"origin_choice": 2, "cell": {"a": 4.823, "b": 6.14, "c": 4.949}, "sites": [["Ag", "4e", 0.25, 0.5107, 0.1603], ["Te", "2a", 0.25, 0.25, 0.678]], "relaxed_in": "r²SCAN", "starting_structure": "a calculated one from the Alexandria database"}, "values": {"mean_charges_e": {"Ag": 0.18, "Te": -0.36}, "mean_basin_volumes_Å3": {"Ag": 21.1, "Te": 31.1}}, "ground_state": {"method": "r²SCAN", "program": "our DFT code", "energy_above_hull_meV_per_atom": 15, "magnetic_order": "none"}, "notes_on_the_results": {"notes": ["The remaining notes are on the crystal's structure and ground state.", "The crystal lies 15 meV per atom above another structure of this formula, one from our own calculations in space group P2_1/c.", "Another structure of this formula, a measured one (COD 2001429) in space group P2_1/c, lies 6 meV per atom below the crystal."]}, "run_times": {"this_property": ["Our DFT code, r²SCAN single point with Bader charges (6 atoms, 588 k-points): 44 s on 4 vCPUs (Intel Xeon)."]}}